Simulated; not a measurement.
{"formula": "ZnSiO3", "space_group": "C2/c", "property": "Seebeck coefficient against doping and temperature", "of": {"carriers": "holes"}, "method": {"name": "Boltzmann equation at a constant relaxation time, on HSE06's bands with spin–orbit coupling, as our own script fitted them to its levels and r²SCAN's", "program": "The DFT code and BoltzTraP2 26.3.1", "known_error": "In our only tests with gaps over 1 eV in r²SCAN, on three oxides and TiCoSb, whose gaps reach 2.2 eV, it fell short of all 14 measured coefficients, typically by a third."}, "notes": ["BoltzTraP2 interpolated the bands from 153 k-points that symmetry leaves distinct, and misses further points near the edges by about 3 meV.", "Each mass is that of one parabolic band with as many holes and the same conductivity or Seebeck coefficient.", "The values without an axis are for grains of all orientations side by side. In so low a symmetry the axes are the conductivity's principal ones, which are found anew at each doping and temperature.", "While one sign of carrier conducts, the coefficient depends on how the relaxation time changes with energy, and not on its length. The second set of values has scattering in proportion to the density of states, which in doped crystals missed measurements by more, nearly always falling short, and sometimes had the wrong sign.", "Doping only moves the Fermi level in the static crystal's bands, which is crude at 10²¹ per cm³. Phonon drag and polarons are left out, and whether the crystal can be so doped or so heated isn't calculated.", "The remaining notes are on the crystal's structure and ground state.", "The measured crystal that matches it was made under high pressure, and may be only metastable at normal pressure.", "The gap in r²SCAN is typically 20 to 30% too narrow, by our tests."], "caution": "Some of these results are doubtful; see the notes after them.", "values": {"net_doping_per_cm3": [1e+18, 1e+19, 1e+20, 1e+21], "seebeck_coefficient_microvolt_per_K": {"300 K": [702, 505, 314, 155], "600 K": [816, 618, 421, 230], "900 K": [864, 666, 468, 272]}, "seebeck_coefficient_with_scattering_by_density_of_states_microvolt_per_K": {"300 K": [584, 386, 194, 38], "600 K": [718, 520, 323, 140], "900 K": [792, 594, 396, 206]}, "seebeck_coefficient_by_axis_microvolt_per_K": {"best conducting": {"300 K": [686, 489, 298, 139], "600 K": [820, 622, 424, 232], "900 K": [860, 662, 463, 266]}, "second": {"300 K": [704, 506, 318, 163], "600 K": [802, 604, 406, 216], "900 K": [857, 658, 460, 266]}, "third": {"300 K": [732, 534, 340, 166], "600 K": [832, 634, 437, 245], "900 K": [880, 682, 483, 287]}}, "conductivity_over_relaxation_time_1e18_per_ohm_m_s": {"300 K": [0.0077, 0.077, 0.74, 5.8], "600 K": [0.0042, 0.042, 0.41, 3.7], "900 K": [0.003, 0.03, 0.3, 2.8]}, "conductivity_over_relaxation_time_by_axis_1e18_per_ohm_m_s": {"best conducting": {"300 K": [0.0097, 0.097, 0.92, 6.7], "600 K": [0.0047, 0.047, 0.47, 4.3], "900 K": [0.0034, 0.034, 0.34, 3.2]}, "second": {"300 K": [0.0084, 0.084, 0.81, 6.6], "600 K": [0.0046, 0.046, 0.46, 4.0], "900 K": [0.0032, 0.032, 0.31, 2.9]}, "third": {"300 K": [0.0049, 0.049, 0.49, 4.1], "600 K": [0.0032, 0.032, 0.31, 2.9], "900 K": [0.0025, 0.025, 0.24, 2.3]}}, "fermi_level_below_the_valence_band_top_eV": {"300 K": [-0.14, -0.08, -0.02, 0.05], "600 K": [-0.37, -0.25, -0.13, 0.0], "900 K": [-0.61, -0.44, -0.26, -0.07]}, "conductivity_mass_in_electron_masses": {"300 K": [3.7, 3.7, 3.8, 4.9], "600 K": [6.7, 6.8, 6.8, 7.5], "900 K": [9.4, 9.4, 9.4, 10]}, "seebeck_mass_in_electron_masses": {"300 K": [5.0, 5.1, 5.3, 6.4], "600 K": [6.1, 6.1, 6.1, 6.2], "900 K": [5.9, 5.9, 5.9, 5.8]}, "highest_power_factor_over_relaxation_time_1e10_W_per_m_K2_s": {"300 K": 14, "600 K": 20, "900 K": 21}, "doping_at_that_power_factor_per_cm3": {"300 K": 1e+21, "600 K": 1e+21, "900 K": 1e+21}, "seebeck_coefficient_at_that_power_factor_microvolt_per_K": {"300 K": 155, "600 K": 230, "900 K": 272}, "gap_of_these_bands_eV": 5.54}, "structure": {"cell": {"a": 9.8, "b": 9.204, "c": 5.294, "beta": 111.73}, "sites": [["Zn", "4e", 0, 0.109, 0.25], ["Zn", "4e", 0, 0.7661, 0.25], ["Si", "8f", 0.1976, 0.4154, 0.2334], ["O", "8f", 0.1207, 0.2606, 0.1253], ["O", "8f", 0.1231, 0.0865, 0.644], ["O", "8f", 0.1448, 0.4735, 0.4737]], "relaxed_in": "r²SCAN", "starting_structure": "a calculated one from the Materials Project"}, "ground_state": {"method": "r²SCAN", "program": "dft", "energy_above_hull_meV_per_atom": 28, "magnetic_order": "none"}, "notes_on_the_results": {"notes": ["The bands are r²SCAN's, corrected by a fit to HSE06's own levels at 50 k-points. Near the edges the fit misses a point that is left out of it by about 8 meV, on average.", "The bands have a gap of 5.54 eV, against a gap of 4.21 eV in r²SCAN with spin–orbit coupling.", "Within 0.3 eV of their top, the valence bands have maxima at the zone-boundary point k = (0, 1, 0) (one valley), at a point near k = (0.43, 0.63, −0.36) (4 valleys, 0.06 eV lower), at the zone-boundary point k = (0, 0, 0.5) (one valley, 0.12 eV lower), at the zone-boundary point k = (0, 1, 0) (one valley, 0.15 eV lower) and further off at other points. Here k is in the reciprocal axes of the conventional cell. Valleys with a barrier of under 15 meV between them count as one.", "The highest power factor is sought among the dopings of 10¹⁷ to 10²¹ per cm³ that give the coefficient the carriers' own sign, and leave the Fermi level within 0.5 eV of the gap. At 300, 600 and 900 K it is still rising at one of those limits.", "The remaining notes are on the crystal's structure and ground state.", "The crystal's relaxation began in space group P2_1/c with 40 atoms in the primitive cell, and ended within 0.03 Å of the higher symmetry of space group C2/c."]}, "run_times": {"this_property": ["r²SCAN+SOC single point with band energies, 5 runs (20 atoms, 45 k-points): from 8 s (bands at 8 k-points) to 43 s (bands at 100 k-points) on 16 vCPUs (AMD EPYC), summing to 1.9 min.", "Gaussian-process model of a hybrid's correction to the bands, 4 runs: 1 to 2 s each on 4 vCPUs (AMD EPYC), summing to 7 s.", "HSE06+SOC single point with band energies, 3 runs (20 atoms, 18 k-points, light settings): from 71 s (bands at 12 k-points) to 1.7 min (bands at 18 k-points) on 16 vCPUs (AMD EPYC), summing to 4.4 min.", "BoltzTraP2, band interpolation and Boltzmann transport (20 atoms, 12 bands, 153 irreducible k-points): 6 s on 4 vCPUs (AMD EPYC).", "BoltzTraP2, band interpolation and search for valleys (20 atoms, 12 bands, 153 irreducible k-points): 3 s on 4 vCPUs (AMD EPYC).", "Together these used 1.7 vCPU-hours."]}}